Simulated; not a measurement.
{"formula": "LaPd9In2", "space_group": "P4/mmm", "property": "relaxed structure and formation energy", "method": {"name": "r²SCAN", "program": "dft", "known_error": "On alloys and other crystals with few anions or none in our tests, it missed measured formation enthalpies by 0.05 eV per atom and volumes by 1.5% on average. Its competing phases and elements may have used any of our builds. Put on one zero, their energies agreed within 0.13 meV per atom in nine of ten, but about one magnetic run in fifty ended in another state."}, "notes": ["A learned potential took the relaxation's first steps, and DFT finished it. No distortion of lower symmetry was looked for, except any that an order of spins or orbitals brings, so the crystal may be unstable against one.", "The hull is built from a list of measured and predicted phases of these elements, in the same method. Most of those were relaxed by a learned potential and then loosely by DFT, which in a few left the potential's cell as it was.", "In our tests the cohesive energies of 22 transition metals missed by 0.4 eV per atom on average, and a compound carries its elements' errors in proportion.", "The states at the Fermi level are averaged over about 0.1 eV.", "A label such as Pd1 counts that element's sites, in the structure's order.", "The formation energy is relative to double hcp La, fcc Pd (ferromagnetic in r²SCAN, unlike the real metal; the moments lower that metal by about 10 meV per Pd atom) and tetragonal In."], "structure": {"cell": {"a": 4.103, "c": 12.029}, "sites": [["La", "1a", 0, 0, 0], ["Pd", "1c", 0.5, 0.5, 0], ["Pd", "2e", 0, 0.5, 0.5], ["Pd", "2h", 0.5, 0.5, 0.3374], ["Pd", "4i", 0, 0.5, 0.1799], ["In", "2g", 0, 0, 0.3415]], "relaxed_in": "r²SCAN", "before_relaxation": {"source": "a calculated one from the Alexandria database", "space_group": "P4/mmm", "cell": {"a": 4.128, "c": 12.203}, "sites": [["La", "1a", 0, 0, 0], ["Pd", "1c", 0.5, 0.5, 0], ["Pd", "2e", 0, 0.5, 0.5], ["Pd", "2h", 0.5, 0.5, 0.3371], ["Pd", "4i", 0, 0.5, 0.1786], ["In", "2g", 0, 0, 0.3414]]}}, "values": {"formation_energy_eV_per_atom": -0.58, "energy_above_hull_meV_per_atom": 28, "cohesive_energy_eV_per_atom": 4.38, "band_gap_eV": 0.0, "states_at_fermi_level_per_eV_per_atom": 0.54, "unenhanced_sommerfeld_coefficient_mJ_per_K2_per_mol_of_atoms": 1.27, "density_g_per_cm3": 10.88, "volume_Å3_per_atom": 16.87, "magnetic_order": "none", "dimensions_of_bonding": 3, "is_polar": false, "nearest_neighbours_Å": {"Pd–Pd": 2.79, "Pd–In": 2.8, "La–Pd": 2.9}, "neighbours": {"La": "12 Pd (4 at 2.90 and 8 at 2.98 Å) [cuboctahedron]", "Pd1": "4 La at 2.90 Å and 8 Pd at 2.98 Å [cuboctahedron]", "Pd2": "4 In at 2.80 Å and 8 Pd (4 at 2.83 and 4 at 2.90 Å) [cuboctahedron]", "Pd3": "8 Pd (4 at 2.79 and 4 at 2.83 Å) and 4 In at 2.90 Å [cuboctahedron]", "Pd4": "8 Pd (2 at 2.79, 4 at 2.90 and 2 at 2.98 Å), 2 In at 2.83 Å and 2 La at 2.98 Å [cuboctahedron]", "In": "12 Pd (4 at 2.80, 4 at 2.83 and 4 at 2.90 Å) [cuboctahedron]"}, "shortest_distances_of_other_pairs_Å": {"In–In": 3.81}, "lowest_mixture_of_other_formulas": [{"formula": "Pd3In", "space_group": "I4/mmm", "share_of_atoms": 0.667, "formation_energy_eV_per_atom": -0.503, "structure_is_from": "the Materials Project"}, {"formula": "LaPd3", "space_group": "Pm-3m", "share_of_atoms": 0.333, "formation_energy_eV_per_atom": -0.82, "structure_is_from": "the Materials Project"}], "energy_above_that_mixture_meV_per_atom": 28}, "notes_on_the_results": {"notes": ["Learned potentials relaxed some other structures of this formula and put them higher, and DFT didn't calculate them. The nearest is in space group P4/mbm, and is estimated to lie about 95 meV per atom higher.", "The relaxed crystal is itself among the listed phases, one from Alexandria.", "No lower state came from starting with parallel spins."]}, "run_times": {"relaxation_and_ground_state": ["The learned potential PET-MAD, first guess at the structure, which DFT may not use (12 atoms): 13 s on 4 vCPUs (AMD EPYC).", "r²SCAN single point, 5 runs (12 atoms): from 13 s (144 k-points, light settings) to 27 s (432 k-points) on 4 vCPUs (AMD EPYC), summing to 1.7 min.", "r²SCAN relaxation (12 atoms, 243 k-points, 5 steps): 12 s on 16 vCPUs (AMD EPYC).", "r²SCAN single point with band energies (12 atoms, 256 k-points, bands at 130 k-points): 15 s on 16 vCPUs (AMD EPYC).", "Together these used 15 vCPU-minutes."]}}